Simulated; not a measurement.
{"formula": "Sc2FeCo5B2", "space_group": "P4/mbm", "property": "electric field gradients and quadrupole couplings", "method": {"name": "r²SCAN", "program": "dft", "known_error": "In our tests on 74 crystals, none a known magnet or with a U, 83 quadrupole couplings lay typically 10% from the measured ones, but small ones can be far off, and in four salts with nearly degenerate d orbitals Fe's Mössbauer splittings were mostly 1.6 to 3 times too large."}, "notes": ["The gradients are for atoms at rest. Vzz is the tensor's principal value of largest size. A coupling is the size of eQVzz/h, for the isotope's tabulated quadrupole moment Q (Stone, IAEA, INDC(NDS)-0833, 2021). A site's number counts its element's sites in the structure's order.", "The gradients are those of the magnetic state, whose order, uneven filling of the orbitals or slight distortion can give a site a gradient or an asymmetry that the structure's symmetry forbids. Where it makes a site's atoms differ, the largest is given. An NQR line leaves out the hyperfine field of that order, which would split it.", "The remaining notes are on the crystal's structure and ground state.", "r²SCAN puts the magnetic metals Cr, Fe and Co too low in energy beside many of their compounds, so one that has been made can seem unstable, most of all where that element is among its competing phases.", "r²SCAN can give a metal moments that are too large, or that the real one lacks, and can choose the wrong order."], "caution": "Some of these results are doubtful; see the notes after them.", "structure": {"cell": {"a": 8.702, "c": 2.919}, "sites": [["Sc", "4g", 0.1767, 0.6767, 0], ["Fe", "2a", 0, 0, 0], ["Co", "2c", 0, 0.5, 0.5], ["Co", "8j", 0.067, 0.2186, 0.5], ["B", "4g", 0.379, 0.879, 0]], "relaxed_in": "r²SCAN", "starting_structure": "a calculated one from the Alexandria database"}, "values": {"sites": {"Sc": {"Vzz_1e21_V_per_m2": 2.95, "asymmetry": 0.8, "isotope": "45Sc", "quadrupole_coupling_size_MHz": 15.7, "highest_NQR_line_MHz": 3.13}, "Fe": {"Vzz_1e21_V_per_m2": -0.6, "asymmetry": 0.0}, "Co1": {"Vzz_1e21_V_per_m2": 6.03, "asymmetry": 0.08, "isotope": "59Co", "quadrupole_coupling_size_MHz": 61.2, "highest_NQR_line_MHz": 13.1}, "Co2": {"Vzz_1e21_V_per_m2": 1.33, "asymmetry": 0.6, "isotope": "59Co", "quadrupole_coupling_size_MHz": 13.5, "highest_NQR_line_MHz": 2.79}, "B": {"Vzz_1e21_V_per_m2": 0.14, "asymmetry": 0.27, "Vzz_axis": "at right angles to c", "isotope": "11B", "quadrupole_coupling_size_MHz": 0.137, "highest_NQR_line_MHz": 0.069}}}, "ground_state": {"method": "r²SCAN", "program": "dft", "energy_above_hull_meV_per_atom": 2, "magnetic_order": "ferrimagnetic"}, "notes_on_the_results": {"notes": ["By Löwdin's projections, B's p orbital along the axis of Vzz holds 0.96 electrons, and the two across it 0.97 each on average. These counts move charge from anions to cations, so they compare only between sites with like neighbours, and to about 0.03 electron. In our tests an imbalance of under 0.2 electron followed the gradient poorly.", "At Sc, Fe, Co1 and Co2, a coarser mesh of k-points may change the gradient by up to a quarter, or by 0.04 × 10²¹ V/m² where it is small."]}, "run_times": {"this_property": ["r²SCAN single point with electric field gradients, 2 runs (20 atoms, spin-polarised): 92 s (832 k-points) and 92 s (384 k-points) on 16 vCPUs.", "r²SCAN single point (20 atoms, 384 k-points, spin-polarised): 71 s on 16 vCPUs (AMD EPYC).", "Together these used 68 vCPU-minutes."]}}